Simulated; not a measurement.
{"formula": "SrCa2(TeO3)3", "space_group": "P2_1", "property": "large polarons", "method": {"name": "r²SCAN, by Fröhlich's model and Feynman's solution of it, from the band masses, the Born charges and the vibrations at Γ", "program": "dft", "known_error": "In our tests on six simple semiconductors and halides, the electrons' coupling lay within 20% of the value that follows from measurements in five (listed by Devreese, arXiv:cond-mat/0004497) and was half of it in CuCl (whose measured phonon we took from memory), and holes, edges of d or f bands and compounds of Pb, Bi or Po weren't tested."}, "notes": ["Spin–orbit coupling is left out. Where an edge is made of the levels of Te, other than s levels, it can change that carrier's mass severalfold, and the other values change with the mass.", "Masses are in electron masses, at the polar phonons' energy from each band edge, and α is the Fröhlich coupling. The model leaves out short-range forces, which can trap a carrier whatever its α.", "Here k is in the reciprocal vectors of the cell that is given.", "The remaining notes are on the crystal's structure and ground state.", "The gap in r²SCAN is typically 20 to 30% too narrow, by our tests."], "caution": "Some of these results are doubtful; see the notes after them.", "values": {"electron_frohlich_coupling": 6.84, "electron_polaron_binding_meV": null, "electron_polaron_mass_m_e": null, "hole_frohlich_coupling": 7.01, "hole_polaron_binding_meV": null, "hole_polaron_mass_m_e": null, "mean_longitudinal_polar_phonon_meV": 41}, "structure": {"cell": {"a": 8.726, "b": 5.718, "c": 11.349, "beta": 109.95}, "sites": [["Sr", "2a", 0.0057, 0, 0.1392], ["Ca", "2a", 0.0205, 0.9427, 0.6155], ["Ca", "2a", 0.302, 0.9937, 0.9482], ["Te", "2a", 0.2585, 0.4967, 0.1712], ["Te", "2a", 0.3072, 0.9174, 0.4798], ["Te", "2a", 0.3325, 0.4389, 0.7534], ["O", "2a", 0.0773, 0.4323, 0.2172], ["O", "2a", 0.1598, 0.1483, 0.4845], ["O", "2a", 0.1629, 0.2394, 0.7538], ["O", "2a", 0.1714, 0.7312, 0.0522], ["O", "2a", 0.1819, 0.6822, 0.5158], ["O", "2a", 0.2038, 0.2553, 0.0514], ["O", "2a", 0.2358, 0.7094, 0.7911], ["O", "2a", 0.2655, 0.8826, 0.3095], ["O", "2a", 0.4633, 0.3389, 0.9137]], "relaxed_in": "r²SCAN", "starting_structure": "a calculated one from the Materials Project"}, "ground_state": {"method": "r²SCAN", "program": "dft", "energy_above_hull_meV_per_atom": 6, "magnetic_order": "none"}, "notes_on_the_results": {"notes": ["ε∞ is 3.22 and ε₀ is 9.02, and 1/ε∞ − 1/ε₀, as a mean over directions, is 0.198. The longitudinal polar modes that screen most lie between 14 and 98 meV. One mean stands for them only roughly.", "Electrons, at the zone-boundary point k = (0, 0, 0.5): the conductivity mass is 2.3, and α uses ⟨√m⟩² = 3.1. Summed over the polar modes, α is 6.84, and with a mean phonon of 41 meV the length √(ħ/2mω) is 5.5 Å. The polaron is bound by 321 meV, and its mass is 220. With the band's anisotropy, the coupling is taken to add to the polaron's mass as α = 9.70 would in a round band. By direction and band, the masses run from about 1.1 to 22 or more, so one mass stands for them only roughly. The polaron's binding and mass count as no value, since so strongly coupled a carrier may well trap itself and hop, which a large polaron's model doesn't describe. Another valley at a point near k = (0.5, 0.37, −0.5), 0.08 eV further from the gap, is left out.", "Holes, at Γ: the conductivity mass is 3.0, and α uses ⟨√m⟩² = 3.2. Summed over the polar modes, α is 7.01, and with a mean phonon of 41 meV the length √(ħ/2mω) is 5.4 Å. The polaron is bound by 331 meV, and its mass is 79. With the band's anisotropy, the coupling is taken to add to the polaron's mass as α = 7.79 would in a round band. By direction and band, the masses run from about 1.6 to 5.0 or more, so one mass stands for them only roughly. The polaron's binding and mass count as no value, since so strongly coupled a carrier may well trap itself and hop, which a large polaron's model doesn't describe."]}, "run_times": {"this_property": ["r²SCAN DFPT Γ-point phonons, permittivity and Born charges with their ground state (30 atoms, 24 k-points, further k-points of its own for the field's response): 2.4 min on 16 vCPUs (Intel Xeon).", "r²SCAN single point with band energies, 5 runs (30 atoms, 24 k-points): from 12 s (bands at 25 k-points) to 2.5 min (bands at 105 k-points) on 16 vCPUs, summing to 4.5 min.", "Together these used 1.8 vCPU-hours."]}}